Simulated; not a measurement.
{"formula": "Mg2Rh3Al5", "space_group": "C2/c", "property": "orbital make-up of the electronic states", "method": {"name": "r²SCAN, with Löwdin's projections of the states", "program": "our DFT code", "known_error": "In our tests on 61 crystals, our DFT code and VASP agreed within 0.05 eV on a centre and 1 point on a share nine times in ten, but another choice of orbitals often changes a share by 10 to 60% of itself, and typically moves a centre by 0.1 eV, or by 0.3 for an early metal's d and 0.7 for a metal's p."}, "notes": ["Our DFT code projects the states on free atoms' orbitals, made orthogonal by Löwdin's method, and our own script averages over energy, so counts and shares are approximate.", "A shell's centre is the mean energy of the middle 80% of its filled states, over all its element's atoms, and its marks are the means around their 10% and 90% points. Its count includes its share of the bonds, so a formally empty shell has one too.", "Energies are from the Fermi level, and states are counted down to −12 eV, or −17 for Al 3p. A shell may have gaps between its marks, so its centre is a mean and needn't be a level. Weight in a distant band can pull a mark far out, and the centre too.", "Densities of states are of both spins, and are converged to about 5%, except beside narrow peaks and in dips. Those at the Fermi level are averaged over about 0.1 eV, so beside a steep edge they take in its tail.", "The rest of the states lies in shells that aren't named, such as most elements' outer s, or in no orbital, as between the atoms. Most metals' empty p shells aren't projected on, so their neighbours' counts and shares take in part of that weight."], "structure": {"cell": {"a": 9.458, "b": 12.195, "c": 5.396, "beta": 97.97}, "sites": [["Mg", "8f", 0.1204, 0.2286, 0.1062], ["Rh", "4e", 0, 0.4794, 0.25], ["Rh", "8f", 0.148, 0.1429, 0.5978], ["Al", "4e", 0, 0.0155, 0.25], ["Al", "8f", 0.1184, 0.3475, 0.5923], ["Al", "8f", 0.2281, 0.4606, 0.0348]], "relaxed_in": "r²SCAN", "starting_structure": "a calculated one from the Alexandria database"}, "values": {"filled_shells": {"Rh 4d": {"electrons_per_atom": 8.6, "centre_eV": -3.08, "lower_mark_eV": -5.0, "upper_mark_eV": -1.5}, "Al 3p": {"electrons_per_atom": 2.3, "centre_eV": -3.94, "lower_mark_eV": -7.6, "upper_mark_eV": -0.9}}, "states_at_the_fermi_level_per_eV_per_atom": 0.36, "mean_states_per_eV_per_atom_in_ranges_from_the_fermi_level": {"−1.5 to 0 eV": 0.34, "−0.3 to 0 eV": 0.29, "0 to 0.3 eV": 0.39, "0 to 1.5 eV": 0.32}, "shares_at_the_fermi_level_percent": {"Al 3p": 43, "Rh 4d": 39, "the rest": 18}, "states_at_the_fermi_level_per_eV_per_atom_of_its_element": {"Rh 4d": 0.46, "Al 3p": 0.31}}, "ground_state": {"method": "r²SCAN", "program": "our DFT code", "energy_above_hull_meV_per_atom": 97, "magnetic_order": "none"}, "notes_on_the_results": {"notes": ["Within 1.5 eV of the Fermi level the density of states, per eV and atom and averaged over about 0.1 eV, is highest (0.45) at the lower end of that range. Within 1.5 eV of the Fermi level it is lowest (0.26) at +0.70 eV."]}, "run_times": {"this_property": ["Our DFT code, r²SCAN single point with density of states (20 atoms, 175 k-points, 972-point k-mesh for the density of states): 57 s on 16 vCPUs (AMD EPYC)."]}}